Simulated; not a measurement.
{"formula": "CaGa4O7", "space_group": "Pmn2_1", "property": "infrared spectrum", "method": {"name": "r²SCAN, from the harmonic vibrations at Γ and the Born charges", "program": "dft", "known_error": "In our tests of r²SCAN on 200 measured infrared and Raman lines of 41 crystals, half of the frequencies were within 1.6% and nine in ten within 7%, soft ones worst, but no intensity was compared with a measurement."}, "notes": ["By symmetry, the optical modes are 17A2, seen in Raman spectra alone; and 18A1 + 16B1 + 18B2, seen in both Raman and infrared spectra.", "Only a few kinds of bond are examined in naming a mode's motion, so it may also stretch others.", "The lines are at their harmonic, transverse frequencies. Stability away from Γ wasn't calculated. Intensities are areas, averaged over directions and for a mole of the formula as it's written. A relative one has the largest as 100, and is null where symmetry forbids the line. Brackets give the direction of the field that is absorbed. Only the main shares of the kinetic energy are given.", "The remaining notes are on the crystal's structure and ground state.", "The gap in r²SCAN is typically 20 to 30% too narrow, by our tests."], "caution": "The crystal's structure or ground state is in some doubt; see the notes after the results.", "structure": {"cell": {"a": 13.138, "b": 5.233, "c": 4.945}, "sites": [["Ca", "2a", 0, 0.057, 0], ["Ga", "4b", 0.1176, 0.6608, 0.462], ["Ga", "4b", 0.2483, 0.1752, 0.4467], ["O", "2a", 0, 0.802, 0.3426], ["O", "4b", 0.124, 0.7597, 0.8193], ["O", "4b", 0.129, 0.3279, 0.3617], ["O", "4b", 0.23, 0.8387, 0.3195]], "relaxed_in": "r²SCAN", "starting_structure": "a calculated one from the Alexandria database"}, "values": {"infrared_active_lines": 52, "strongest_line_cm-1": 596, "its_intensity_km_per_mol": 1073, "total_intensity_km_per_mol": 6509, "highest_polar_longitudinal_frequency_cm-1": 803, "lines": [{"frequency_cm-1": 34, "symmetry": "B1 (∥ a)", "relative_intensity": 1, "raman_active": true, "kinetic_energy": "Ga 65%, O 24%"}, {"frequency_cm-1": 52, "symmetry": "A2", "relative_intensity": null, "raman_active": true, "kinetic_energy": "Ga 70%, O 29%"}, {"frequency_cm-1": 62, "symmetry": "B2 (∥ b)", "relative_intensity": 4, "raman_active": true, "kinetic_energy": "Ca 80%"}, {"frequency_cm-1": 71, "symmetry": "A1 (∥ c)", "relative_intensity": 13, "raman_active": true, "kinetic_energy": "Ca 86%"}, {"frequency_cm-1": 96, "symmetry": "A1 (∥ c)", "relative_intensity": 0, "raman_active": true, "kinetic_energy": "Ga 59%, O 25%, Ca 16%"}, {"frequency_cm-1": 98, "symmetry": "B2 (∥ b)", "relative_intensity": 0, "raman_active": true, "kinetic_energy": "Ga 55%, O 25%, Ca 20%"}, {"frequency_cm-1": 103, "symmetry": "A2", "relative_intensity": null, "raman_active": true, "kinetic_energy": "Ga 53%, O 33%"}, {"frequency_cm-1": 122, "symmetry": "B1 (∥ a)", "relative_intensity": 11, "raman_active": true, "kinetic_energy": "Ca 56%, Ga 25%, O 19%"}, {"frequency_cm-1": 126, "symmetry": "B2 (∥ b)", "relative_intensity": 0, "raman_active": true, "kinetic_energy": "Ga 52%, O 38%"}, {"frequency_cm-1": 127, "symmetry": "A2", "relative_intensity": null, "raman_active": true, "kinetic_energy": "Ga 62%, O 35%"}, {"frequency_cm-1": 143, "symmetry": "B1 (∥ a)", "relative_intensity": 4, "raman_active": true, "kinetic_energy": "Ga 71%, O 22%"}, {"frequency_cm-1": 146, "symmetry": "A1 (∥ c)", "relative_intensity": 0, "raman_active": true, "kinetic_energy": "Ga 61%, O 37%"}, {"frequency_cm-1": 149, "symmetry": "A2", "relative_intensity": null, "raman_active": true, "kinetic_energy": "Ga 56%, O 24%, Ca 20%"}, {"frequency_cm-1": 151, "symmetry": "A1 (∥ c)", "relative_intensity": 1, "raman_active": true, "kinetic_energy": "O 52%, Ga 26%, Ca 22%"}, {"frequency_cm-1": 164, "symmetry": "A2", "relative_intensity": null, "raman_active": true, "kinetic_energy": "Ga 60%, Ca 24%, O 16%"}, {"frequency_cm-1": 169, "symmetry": "B2 (∥ b)", "relative_intensity": 0, "raman_active": true, "kinetic_energy": "O 81%, Ga 16%"}, {"frequency_cm-1": 173, "symmetry": "B1 (∥ a)", "relative_intensity": 5, "raman_active": true, "kinetic_energy": "O 73%, Ga 24%"}, {"frequency_cm-1": 193, "symmetry": "B2 (∥ b)", "relative_intensity": 0, "raman_active": true, "kinetic_energy": "Ga 42%, O 36%, Ca 22%"}, {"frequency_cm-1": 198, "symmetry": "A2", "relative_intensity": null, "raman_active": true, "kinetic_energy": "O 70%, Ga 20%"}, {"frequency_cm-1": 200, "symmetry": "A1 (∥ c)", "relative_intensity": 1, "raman_active": true, "kinetic_energy": "O 47%, Ga 43%"}, {"frequency_cm-1": 205, "symmetry": "A1 (∥ c)", "relative_intensity": 11, "raman_active": true, "kinetic_energy": "O 52%, Ga 48%"}, {"frequency_cm-1": 212, "symmetry": "B1 (∥ a)", "relative_intensity": 7, "raman_active": true, "kinetic_energy": "Ga 72%, O 27%"}, {"frequency_cm-1": 218, "symmetry": "B2 (∥ b)", "relative_intensity": 0, "raman_active": true, "kinetic_energy": "O 44%, Ga 44%"}, {"frequency_cm-1": 219, "symmetry": "A2", "relative_intensity": null, "raman_active": true, "kinetic_energy": "Ga 81%"}, {"frequency_cm-1": 221, "symmetry": "A1 (∥ c)", "relative_intensity": 0, "raman_active": true, "kinetic_energy": "O 50%, Ga 38%"}, {"frequency_cm-1": 227, "symmetry": "A2", "relative_intensity": null, "raman_active": true, "kinetic_energy": "O 46%, Ga 33%, Ca 21%"}, {"frequency_cm-1": 246, "symmetry": "B1 (∥ a)", "relative_intensity": 3, "raman_active": true, "kinetic_energy": "O 83%"}, {"frequency_cm-1": 247, "symmetry": "A1 (∥ c)", "relative_intensity": 22, "raman_active": true, "kinetic_energy": "O 53%, Ga 46%"}, {"frequency_cm-1": 254, "symmetry": "B2 (∥ b)", "relative_intensity": 27, "raman_active": true, "kinetic_energy": "O 60%, Ga 27%"}, {"frequency_cm-1": 257, "symmetry": "B1 (∥ a)", "relative_intensity": 1, "raman_active": true, "kinetic_energy": "Ga 73%, O 20%"}, {"frequency_cm-1": 267, "symmetry": "A1 (∥ c)", "relative_intensity": 0, "raman_active": true, "kinetic_energy": "O 46%, Ga 35%, Ca 19%"}, {"frequency_cm-1": 270, "symmetry": "B2 (∥ b)", "relative_intensity": 14, "raman_active": true, "kinetic_energy": "Ga 57%, O 43%"}, {"frequency_cm-1": 273, "symmetry": "B1 (∥ a)", "relative_intensity": 1, "raman_active": true, "kinetic_energy": "Ga 61%, O 39%"}, {"frequency_cm-1": 286, "symmetry": "B2 (∥ b)", "relative_intensity": 5, "raman_active": true, "kinetic_energy": "O 65%, Ga 34%"}, {"frequency_cm-1": 294, "symmetry": "A2", "relative_intensity": null, "raman_active": true, "kinetic_energy": "O 50%, Ga 49%"}, {"frequency_cm-1": 315, "symmetry": "A2", "relative_intensity": null, "raman_active": true, "kinetic_energy": "O 74%, Ga 26%"}, {"frequency_cm-1": 315, "symmetry": "A1 (∥ c)", "relative_intensity": 2, "raman_active": true, "kinetic_energy": "O 56%, Ga 43%"}, {"frequency_cm-1": 321, "symmetry": "B2 (∥ b)", "relative_intensity": 0, "raman_active": true, "kinetic_energy": "Ga 64%, Ca 25%"}, {"frequency_cm-1": 344, "symmetry": "A1 (∥ c)", "relative_intensity": 0, "raman_active": true, "kinetic_energy": "O 42%, Ga 42%, Ca 16%"}, {"frequency_cm-1": 369, "symmetry": "B1 (∥ a)", "relative_intensity": 3, "raman_active": true, "kinetic_energy": "O 56%, Ga 43%"}, {"frequency_cm-1": 378, "symmetry": "B2 (∥ b)", "relative_intensity": 8, "raman_active": true, "kinetic_energy": "O 55%, Ga 44%"}, {"frequency_cm-1": 497, "symmetry": "B1 (∥ a)", "relative_intensity": 4, "raman_active": true, "kinetic_energy": "O 83%, Ga 17%", "motion": "stretches Ga–O"}, {"frequency_cm-1": 508, "symmetry": "B2 (∥ b)", "relative_intensity": 10, "raman_active": true, "kinetic_energy": "O 81%, Ga 19%", "motion": "stretches Ga–O"}, {"frequency_cm-1": 516, "symmetry": "B1 (∥ a)", "relative_intensity": 60, "raman_active": true, "kinetic_energy": "O 74%, Ga 26%", "motion": "stretches Ga–O"}, {"frequency_cm-1": 520, "symmetry": "A2", "relative_intensity": null, "raman_active": true, "kinetic_energy": "O 68%, Ga 32%", "motion": "stretches Ga–O"}, {"frequency_cm-1": 523, "symmetry": "A1 (∥ c)", "relative_intensity": 49, "raman_active": true, "kinetic_energy": "O 88%", "motion": "stretches Ga–O"}, {"frequency_cm-1": 524, "symmetry": "A2", "relative_intensity": null, "raman_active": true, "kinetic_energy": "O 87%", "motion": "stretches Ga–O"}, {"frequency_cm-1": 532, "symmetry": "A1 (∥ c)", "relative_intensity": 35, "raman_active": true, "kinetic_energy": "O 67%, Ga 33%", "motion": "stretches Ga–O"}, {"frequency_cm-1": 554, "symmetry": "B2 (∥ b)", "relative_intensity": 0, "raman_active": true, "kinetic_energy": "O 82%, Ga 18%", "motion": "stretches Ga–O"}, {"frequency_cm-1": 585, "symmetry": "B1 (∥ a)", "relative_intensity": 12, "raman_active": true, "kinetic_energy": "O 88%", "motion": "stretches Ga–O"}, {"frequency_cm-1": 596, "symmetry": "B2 (∥ b)", "relative_intensity": 100, "raman_active": true, "kinetic_energy": "O 89%", "motion": "stretches Ga–O"}, {"frequency_cm-1": 599, "symmetry": "A1 (∥ c)", "relative_intensity": 36, "raman_active": true, "kinetic_energy": "O 88%", "motion": "stretches Ga–O"}, {"frequency_cm-1": 608, "symmetry": "A2", "relative_intensity": null, "raman_active": true, "kinetic_energy": "O 89%", "motion": "stretches Ga–O"}, {"frequency_cm-1": 612, "symmetry": "A1 (∥ c)", "relative_intensity": 29, "raman_active": true, "kinetic_energy": "O 89%", "motion": "stretches Ga–O"}, {"frequency_cm-1": 615, "symmetry": "B2 (∥ b)", "relative_intensity": 0, "raman_active": true, "kinetic_energy": "O 87%", "motion": "stretches Ga–O"}, {"frequency_cm-1": 619, "symmetry": "A2", "relative_intensity": null, "raman_active": true, "kinetic_energy": "O 93%", "motion": "stretches Ga–O"}, {"frequency_cm-1": 632, "symmetry": "A1 (∥ c)", "relative_intensity": 0, "raman_active": true, "kinetic_energy": "O 90%", "motion": "stretches Ga–O"}, {"frequency_cm-1": 661, "symmetry": "B1 (∥ a)", "relative_intensity": 6, "raman_active": true, "kinetic_energy": "O 94%", "motion": "stretches Ga–O"}, {"frequency_cm-1": 670, "symmetry": "B2 (∥ b)", "relative_intensity": 5, "raman_active": true, "kinetic_energy": "O 93%", "motion": "stretches Ga–O"}, {"frequency_cm-1": 705, "symmetry": "B1 (∥ a)", "relative_intensity": 65, "raman_active": true, "kinetic_energy": "O 90%", "motion": "stretches Ga–O"}, {"frequency_cm-1": 714, "symmetry": "A2", "relative_intensity": null, "raman_active": true, "kinetic_energy": "O 89%", "motion": "stretches Ga–O"}, {"frequency_cm-1": 720, "symmetry": "A1 (∥ c)", "relative_intensity": 10, "raman_active": true, "kinetic_energy": "O 89%", "motion": "stretches Ga–O"}, {"frequency_cm-1": 734, "symmetry": "B2 (∥ b)", "relative_intensity": 16, "raman_active": true, "kinetic_energy": "O 94%", "motion": "stretches Ga–O"}, {"frequency_cm-1": 739, "symmetry": "B1 (∥ a)", "relative_intensity": 12, "raman_active": true, "kinetic_energy": "O 92%", "motion": "stretches Ga–O"}, {"frequency_cm-1": 750, "symmetry": "A2", "relative_intensity": null, "raman_active": true, "kinetic_energy": "O 96%", "motion": "stretches Ga–O"}, {"frequency_cm-1": 755, "symmetry": "A1 (∥ c)", "relative_intensity": 0, "raman_active": true, "kinetic_energy": "O 96%", "motion": "stretches Ga–O"}, {"frequency_cm-1": 777, "symmetry": "B1 (∥ a)", "relative_intensity": 0, "raman_active": true, "kinetic_energy": "O 91%", "motion": "stretches Ga–O"}, {"frequency_cm-1": 785, "symmetry": "A2", "relative_intensity": null, "raman_active": true, "kinetic_energy": "O 88%", "motion": "stretches Ga–O"}, {"frequency_cm-1": 788, "symmetry": "B2 (∥ b)", "relative_intensity": 7, "raman_active": true, "kinetic_energy": "O 85%", "motion": "stretches Ga–O"}]}, "ground_state": {"method": "r²SCAN", "program": "dft", "energy_above_hull_meV_per_atom": 109, "magnetic_order": "none"}, "notes_on_the_results": {"notes": ["The Born charges, as means over directions and each element's atoms, are 2.51 for Ca, 2.66 for Ga and −1.88 for O. A line's dipole needn't follow from the mean Born charges, since their principal values run from −2.56 to −1.23 for O.", "The remaining notes are on the crystal's structure and ground state.", "The crystal lies 109 meV per atom above another structure of this formula, a measured one (COD 2002230) in space group C2/c."]}, "run_times": {"this_property": ["r²SCAN DFPT Γ-point phonons, permittivity and Born charges with their ground state (24 atoms, 32 k-points, further k-points of its own for the field's response): 2.2 min on 16 vCPUs (Intel Xeon)."]}}